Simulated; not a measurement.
{"formula": "MnSbO4", "space_group": "Cm", "property": "Mössbauer parameters", "of": {"nucleus": "121Sb"}, "method": {"name": "r²SCAN", "program": "dft", "known_error": "In our tests its isomer shifts missed 16 measured ones by 0.5 mm/s on average, and its quadrupole couplings missed 83 measured ones of various elements, three of them Sb's, by 10% in the median."}, "notes": ["The parameters are for atoms at rest. Velocities are for the γ ray of 37.13 keV. They are calculated without the U, on the structure and in the magnetic order that r²SCAN+U gave. The coupling is eQVzz, for the ground level's tabulated quadrupole moment Q of −543 mb (Stone, IAEA, INDC(NDS)-0833, 2021). A site's number counts its element's sites in the structure's order.", "The hyperfine field rests on the calculated magnetic order, leaves out its orbital and dipolar parts, and isn't given as a value. At Sb in Pd₂MnSb it was 15% too large (Phys. Rev. C 13, OSTI 7362589).", "The isomer shift is against InSb, from the density at the nucleus by a straight line that is fitted to the measured shifts of 16 sites. In our tests that line put InSb itself at +0.47 mm/s, and not at zero. How well it ranks similar crystals hasn't been tested.", "Spin–orbit coupling is left out, which can move the gradients at and beside Sb. In our tests it moved some heavy elements' by next to nothing, and Bi's in Bi₂Se₃ by over half.", "The gradients are those of the magnetic state, whose order, uneven filling of the orbitals or slight distortion can give a site a gradient or an asymmetry that the structure's symmetry forbids.", "The remaining notes are on the crystal's structure and ground state.", "r²SCAN+U can choose the wrong magnetic order, or give one to a crystal that really has none."], "caution": "The crystal's structure or ground state is in some doubt; see the notes after the results.", "values": {"sites": {"Sb1": {"isomer_shift_mm_per_s": 8.06, "quadrupole_coupling_mm_per_s": 5.61, "Vzz_1e21_V_per_m2": -12.8, "asymmetry": 0.06, "Vzz_axis": "towards a neighbouring O", "contact_hyperfine_field_T": null}, "Sb2": {"isomer_shift_mm_per_s": 7.86, "quadrupole_coupling_mm_per_s": 5.84, "Vzz_1e21_V_per_m2": -13.3, "asymmetry": 0.38, "Vzz_axis": "towards a neighbouring O", "contact_hyperfine_field_T": null}, "Sb3": {"isomer_shift_mm_per_s": 7.91, "quadrupole_coupling_mm_per_s": 6.44, "Vzz_1e21_V_per_m2": -14.7, "asymmetry": 0.12, "Vzz_axis": "towards a neighbouring O", "contact_hyperfine_field_T": null}, "Sb4": {"isomer_shift_mm_per_s": 7.93, "quadrupole_coupling_mm_per_s": 6.15, "Vzz_1e21_V_per_m2": -14.0, "asymmetry": 0.75, "Vzz_axis": "towards a neighbouring O", "contact_hyperfine_field_T": null}}, "mean_isomer_shift_mm_per_s": 7.94}, "structure": {"cell": {"a": 15.248, "b": 3.899, "c": 10.461, "beta": 107.55}, "sites": [["Mn", "2a", 0, 0, 0], ["Mn", "2a", 0.2464, 0, 0.2657], ["Mn", "2a", 0.4946, 0, 0.4964], ["Mn", "2a", 0.7442, 0, 0.7642], ["Sb", "2a", 0.0597, 0, 0.3159], ["Sb", "2a", 0.3067, 0, 0.577], ["Sb", "2a", 0.5577, 0, 0.8135], ["Sb", "2a", 0.8117, 0, 0.0702], ["O", "2a", 0.0035, 0, 0.4634], ["O", "2a", 0.0503, 0, 0.8446], ["O", "2a", 0.1172, 0, 0.1728], ["O", "2a", 0.1903, 0, 0.4278], ["O", "2a", 0.2555, 0, 0.73], ["O", "2a", 0.3032, 0, 0.0916], ["O", "2a", 0.3533, 0, 0.4219], ["O", "2a", 0.441, 0, 0.6678], ["O", "2a", 0.511, 0, 0.9697], ["O", "2a", 0.5492, 0, 0.341], ["O", "2a", 0.6119, 0, 0.6674], ["O", "2a", 0.6935, 0, 0.9122], ["O", "2a", 0.7625, 0, 0.2219], ["O", "2a", 0.7963, 0, 0.6125], ["O", "2a", 0.8552, 0, 0.9102], ["O", "2a", 0.9472, 0, 0.1588]], "relaxed_in": "r²SCAN+U (U = 1.7 eV on Mn)", "starting_structure": "a calculated one from the Materials Project"}, "ground_state": {"method": "r²SCAN+U", "program": "dft", "energy_above_hull_meV_per_atom": 98, "magnetic_order": "ferromagnetic", "kind_of_order_is_decided_in_this_method": false}, "notes_on_the_results": {"notes": ["At Sb1 the calculation gives a contact hyperfine field of +36.1 T, counted as positive along the crystal's net spin moment.", "At Sb2 the calculation gives a contact hyperfine field of +35.3 T, counted as positive along the crystal's net spin moment.", "At Sb3 the calculation gives a contact hyperfine field of +35.3 T, counted as positive along the crystal's net spin moment.", "At Sb4 the calculation gives a contact hyperfine field of +29.9 T, counted as positive along the crystal's net spin moment.", "By Löwdin's projections, Sb2's valence shell holds 0.99 s and 1.73 p electrons, of which the p orbital along the axis of Vzz holds 0.58 electrons, and the two across it 0.58 each on average; Sb3's valence shell holds 0.98 s and 1.74 p electrons, of which the p orbital along the axis of Vzz holds 0.58 electrons, and the two across it 0.58 each on average; Sb4's valence shell holds 0.99 s and 1.74 p electrons, of which the p orbital along the axis of Vzz holds 0.58 electrons, and the two across it 0.58 each on average. These counts move charge from anions to cations, so they compare only between sites with like neighbours, and to about 0.03 electron. In our tests an imbalance of under 0.2 electron followed the gradient poorly. In a few test crystals an s electron was worth about −19 mm/s of shift, and a p electron +1.", "The remaining notes are on the crystal's structure and ground state.", "The crystal lies 98 meV per atom above another structure of this formula, one built by analogy with a form of CrSbO₄, in space group Cmmm.", "The magnetic order is undecided, since the lowest states are too close to rank with confidence.", "The electrons with a U may settle in several states, and this is the lowest that a search found in this cell.", "The crystal comes out as a metal with its U, which suits insulators: a U favours moments, and an order of charges or orbitals that would open a gap can be missed."]}, "run_times": {"this_property": ["r²SCAN single point (24 atoms, 36 k-points, spin-polarised): 2.5 min on 4 vCPUs (Intel Xeon).", "r²SCAN single point, 2 runs (24 atoms, 300 k-points, spin-polarised): 2.6 to 7.8 min each on 16 vCPUs (Intel Xeon).", "r²SCAN single point with electric field gradients, 2 runs (24 atoms, spin-polarised): 3.8 min (300 k-points) and 6.2 min (768 k-points) on 16 vCPUs (Intel Xeon).", "Together these used 5.6 vCPU-hours."]}}